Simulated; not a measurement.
{"formula": "Ba5AuBi2O", "space_group": "P4/mmm", "property": "orbital make-up of the electronic states", "method": {"name": "r²SCAN+rVV10, with Löwdin's projections of the states", "program": "our DFT code", "known_error": "In our tests on 61 crystals, our DFT code and VASP agreed within 0.05 eV on a centre and 1 point on a share nine times in ten, but another choice of orbitals often changes a share by 10 to 60% of itself, and typically moves a centre by 0.1 eV, or by 0.3 for an early metal's d and 0.7 for a metal's p."}, "notes": ["Our DFT code projects the states on free atoms' orbitals, made orthogonal by Löwdin's method, and our own script averages over energy, so counts and shares are approximate.", "A shell's centre is the mean energy of the middle 80% of its filled states, over all its element's atoms, and its marks are the means around their 10% and 90% points. Its count includes its share of the bonds, so a formally empty shell has one too.", "What a shell has below the lowest energy that is counted, as in the 2s bands of N, O and F, is left out, so its count can be short.", "Energies are from the Fermi level, and states are counted down to −12 eV, or −17 for Ba 5p and Bi 6s. A shell may have gaps between its marks, so its centre is a mean and needn't be a level. Weight in a distant band can pull a mark far out, and the centre too.", "Densities of states are of both spins, and are converged to about 5%, except beside narrow peaks and in dips. Those at the Fermi level are averaged over about 0.1 eV, so beside a steep edge they take in its tail.", "The rest of the states lies in shells that aren't named, such as most elements' outer s, or in no orbital, as between the atoms. Most metals' empty p shells aren't projected on, so their neighbours' counts and shares take in part of that weight.", "The empty d shell of Ba is projected on for the shares, and not for the counts.", "The d shell of Ba is wide enough to take in part of the neighbours' states, so its weight at the Fermi level can be too high.", "These states are calculated without spin–orbit coupling, which would split Au 5d, Ba 5p and Bi 6p."], "structure": {"cell": {"a": 5.205, "c": 12.479}, "sites": [["Ba", "1a", 0, 0, 0], ["Ba", "2e", 0, 0.5, 0.5], ["Ba", "2h", 0.5, 0.5, 0.2494], ["Au", "1c", 0.5, 0.5, 0], ["Bi", "2g", 0, 0, 0.2915], ["O", "1d", 0.5, 0.5, 0.5]], "relaxed_in": "r²SCAN+rVV10", "starting_structure": "a calculated one from the Alexandria database"}, "values": {"filled_shells": {"Ba 5p": {"electrons_per_atom": 5.9, "centre_eV": -14.3, "lower_mark_eV": -14.7, "upper_mark_eV": -13.5}, "Au 5d": {"electrons_per_atom": 9.9, "centre_eV": -4.66, "lower_mark_eV": -4.8, "upper_mark_eV": -4.4}, "Bi 6s": {"electrons_per_atom": 1.8, "centre_eV": -10.2, "lower_mark_eV": -10.6, "upper_mark_eV": -10.1}, "Bi 6p": {"electrons_per_atom": 4.8, "centre_eV": -1.73, "lower_mark_eV": -2.3, "upper_mark_eV": -1.2}, "O 2p": {"electrons_per_atom": 5.3, "centre_eV": -3.64, "lower_mark_eV": -4.3, "upper_mark_eV": -2.7}}, "states_at_the_fermi_level_per_eV_per_atom": 0.31, "mean_states_per_eV_per_atom_in_ranges_from_the_fermi_level": {"−1.5 to 0 eV": 0.37, "−0.3 to 0 eV": 0.25, "0 to 0.3 eV": 0.32, "0 to 1.5 eV": 0.64}, "shares_at_the_fermi_level_percent": {"Ba 5d": 64, "Bi 6p": 5, "the rest": 30}, "states_at_the_fermi_level_per_eV_per_atom_of_its_element": {"Ba 5d": 0.36, "Au 5d": 0.013, "Bi 6s": 0.003, "Bi 6p": 0.064, "O 2p": 0.005}}, "ground_state": {"method": "r²SCAN+rVV10", "program": "our DFT code", "energy_above_hull_meV_per_atom": 82, "magnetic_order": "none"}, "notes_on_the_results": {"notes": ["Within 1.5 eV of the Fermi level the density of states, per eV and atom and averaged over about 0.1 eV, is highest (1.35) at −1.40 eV. It stays above half of that from −2.38 to −1.23 eV, which reaches beyond those 1.5 eV. Within 1.5 eV of the Fermi level it is lowest (0.028) at −0.65 eV."]}, "run_times": {"this_property": ["Our DFT code, r²SCAN+rVV10 single point with density of states, 2 runs (9 atoms, 147 k-points, 1,014-point k-mesh for the density of states): 23 to 26 s each on 16 vCPUs (AMD EPYC).", "Of these, the runs added for the analysis of the shells (methods run: r²SCAN+rVV10) used 6.9 vCPU-minutes.", "Of these, the runs added for the analysis of the Fermi level (methods run: r²SCAN+rVV10) used 6.1 vCPU-minutes.", "A calculation may also rest on runs that weren't added for it."]}}